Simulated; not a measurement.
{"reaction": "BHEt2 → BEt2 + H", "what": "Loss of H from diethylborane as a radical, in the gas", "ligands": {"Et": "ethyl"}, "about": "Each species is calculated as one uncharged molecule in vacuum, in its lowest form found, whatever its form in a real solid, liquid or vapour. Molecules are chosen to fill series, and some have never been made.", "series": ["Loss of H from MHEt2 as a radical, in the gas", "Loss of H from BHZ2 as a radical, in the gas", "Loss of H from BHₙEt₃₋ₙ as a radical, in the gas"], "method": {"program": "The DFT code, in Gaussian basis sets, with all electrons and scalar relativity (X2C).", "structures": "Shapes, conformers and spins were searched with the learned potential OrbMol-v2. The lowest few of each spin were then relaxed in PBE0-D3(BJ), which also gave the harmonic vibrations. That used x2c-TZVPPall on C and H, and the energies' basis on other atoms.", "energies": "Single points on those structures, each with a search for lower electronic states, in x2c-TZVPPall (quadruple zeta from K on) with added diffuse functions, and with no counterpoise correction. Open shells are unrestricted, and so is a singlet where that lowers it. Each species has the spin that is lowest in ωB97M-V, which is the main method. ωB97M(2) is a double hybrid.", "CCSD(T)": "On restricted Hartree–Fock orbitals, in x2c-TZVPPall, plus MP2's change on going to x2c-QZVPPall with added diffuse functions. Hf to Hg instead have cc-pwCVTZ-PP and cc-pwCVQZ-PP, with core potentials. The valence is correlated, with any shells just under it, and the rest is frozen. It isn't extrapolated to a complete basis.", "thermal_terms": "An ideal gas at 1 bar, of rigid rotors with PBE0-D3(BJ)'s unscaled harmonic vibrations. The entropy of modes under about 100 cm⁻¹ is damped by Grimme's formula. Only one conformer counts, so entropies and free energies of floppy molecules are rough. All the methods share these terms, and the spin–orbit shift.", "charges_and_bond_orders": "Intrinsic charges and spin populations come from the DFT code's own form of intrinsic atomic orbitals, and bond orders are Wiberg–Mayer indices in similar orbitals.", "spin_orbit_coupling": "Only degenerate radicals' first-order lowering is counted, from their PBE0 orbitals, or for a free atom from the DFT code's built-in PBE atom."}, "check_against_measurements": "This reaction counts as unchecked, as the check had too few cases like it. On 36 measured main-group bond enthalpies (nearly all to H, halogens or alkyls, and none of them to Ga or In), ωB97M-V is off by a mean of 10 kJ/mol (3.1%), and passes the marks that were set beforehand.", "check_of_the_search": "Of 139 random reactions that were searched again, with 2.5 times the effort and other random starts, 0 of 263 species and 2 of 32 saddles came out over 4 kJ/mol lower. The largest fall in a barrier was 41 kJ/mol (13%). The reaction enthalpies moved by a mean of 0.1 kJ/mol (0.04%). That leaves out 1 whose repeat hadn't ended.", "products_less_reactants": {"enthalpy_at_298_K_kJ_per_mol": {"ωB97M-V": 437.4, "PBE0-D3(BJ)": 414.0, "r²SCAN-D4": 411.9, "ωB97M(2)": 434.0, "CCSD(T)": 432.5}, "agreement": "The 5 values agree on its sign. They span 25 kJ/mol, or 6% of ωB97M-V's.", "its_parts_kJ_per_mol": {"ωB97M-V electronic energy": 459.5, "spin–orbit shift": 0.0, "PBE0-D3(BJ) zero-point energy": -27.9, "heating to 298 K": 5.7}, "PBE0-D3(BJ)_entropy_at_298_K_J_per_mol_K": 116, "ωB97M-V_Gibbs_energy_at_1_bar_kJ_per_mol": {"298 K": 403, "500 K": 378, "700 K": 352}, "D3(BJ)_dispersion's_part_of_PBE0's_value_kJ_per_mol": 2.1}, "the_broken_bond_in_PBE0-D3(BJ)": {"ligand": "H", "distances_Å": {"B–H": 1.205}, "bond_order": 0.96, "relaxed_force_constant_N_per_m": 352, "ligand's_intrinsic_charge_e": 0.0, "ligand's_Bader_charge_e": -0.64, "electronic_energy_to_part_the_unrelaxed_fragments_kJ_per_mol": 439, "their_relaxation_afterwards_kJ_per_mol": {"the rest": -4, "the ligand": 0}}, "ceilings_on_the_rate": {"method": "A rough ceiling, as no path was searched: the equilibrium constant, times the rate at which the two products would rejoin if every collision of hard spheres 5 Å across did so, and at most kT/h. A barrier to rejoining, a change of spin or the need to line up makes the real rate lower, perhaps by powers of ten. It's the forward rate alone, in the high-pressure limit, so a small molecule at a reactor's pressure can be far slower, and a surface far faster. The rates aren't checked against measurements, and an error of 10 kJ/mol changes one 8-fold at 300 °C. The methods share their entropies, whose error can be tenfold too, and isn't in the spread.", "200 °C": {"log10_of_the_rate_per_s": {"ωB97M-V": -31.5, "PBE0-D3(BJ)": -28.9, "r²SCAN-D4": -28.7, "ωB97M(2)": -31.2, "CCSD(T)": -31.0}, "spread_across_methods_in_powers_of_ten": 2.8, "in_ωB97M-V": {"set_by": "the products' parting", "ΔH_kJ_per_mol": 440, "log10_of_the_prefactor_of_exp(−ΔH/RT)_per_s": 17.1}}, "300 °C": {"log10_of_the_rate_per_s": {"ωB97M-V": -23.1, "PBE0-D3(BJ)": -20.9, "r²SCAN-D4": -20.7, "ωB97M(2)": -22.8, "CCSD(T)": -22.6}, "spread_across_methods_in_powers_of_ten": 2.3, "in_ωB97M-V": {"set_by": "the products' parting", "ΔH_kJ_per_mol": 441, "log10_of_the_prefactor_of_exp(−ΔH/RT)_per_s": 17.1}}, "400 °C": {"log10_of_the_rate_per_s": {"ωB97M-V": -17.1, "PBE0-D3(BJ)": -15.3, "r²SCAN-D4": -15.1, "ωB97M(2)": -16.9, "CCSD(T)": -16.7}, "spread_across_methods_in_powers_of_ten": 2.0, "in_ωB97M-V": {"set_by": "the products' parting", "ΔH_kJ_per_mol": 442, "log10_of_the_prefactor_of_exp(−ΔH/RT)_per_s": 17.2}}}, "species": [{"species": "BHEt2", "name": "diethylborane", "formula": "C4H11B", "spin": "singlet", "starts_relaxed": {"by the learned potential": 32, "by DFT, until clearly higher": 3}, "in_PBE0-D3(BJ)": {"bonds_to_the_centre": [{"ligand": "H", "count": 1, "distances_Å": {"B–H": 1.205}, "bond_order": 0.96, "relaxed_force_constant_N_per_m": 352, "ligand's_intrinsic_charge_e": 0.0}, {"ligand": "Et", "count": 2, "distances_Å": {"B–C": 1.561}, "bond_order": 1.05, "relaxed_force_constant_N_per_m": 375, "ligand's_intrinsic_charge_e": -0.11}], "angles_degrees": {"C–B–C": [124], "C–B–H": [117, 119]}, "centre's_charge_e": {"intrinsic": 0.22, "Bader": 1.96}, "dipole_moment_D": 0.53, "highest_filled_level_eV": -8.21, "orbital_gap_eV": 7.55, "zero_point_energy_kJ_per_mol": 372.7, "entropy_at_298_K_J_per_mol_K": 349, "strongest_harmonic_infrared_bands_[cm⁻¹,km/mol]": [[1182, 47], [1358, 102], [2547, 158], [3043, 80], [3113, 123]], "atoms_Å": "B 0.000 0.000 0.000; H 1.085 0.488 0.191; C -2.330 -0.733 1.038; C -0.957 -0.106 1.229; H -2.926 -0.174 0.312; H -2.900 -0.765 1.969; H -2.253 -1.757 0.666; H -0.397 -0.632 2.017; H -1.047 0.909 1.642; C 0.564 -0.154 -2.570; C -0.360 -0.531 -1.421; H 0.558 0.925 -2.740; H 0.277 -0.634 -3.508; H 1.596 -0.437 -2.353; H -1.405 -0.295 -1.657; H -0.378 -1.628 -1.295"}}, {"species": "BEt2", "name": "diethylboron", "formula": "C4H10B", "spin": "doublet", "⟨S²⟩_in_ωB97M-V": 0.751, "starts_relaxed": {"by the learned potential": 32, "by DFT, until clearly higher": 3}, "in_PBE0-D3(BJ)": {"bonds_to_the_centre": [{"ligand": "Et", "count": 2, "distances_Å": {"B–C": 1.545}, "bond_order": 1.08, "relaxed_force_constant_N_per_m": 373, "ligand's_intrinsic_charge_e": -0.12}], "angles_degrees": {"C–B–C": [129]}, "centre's_charge_e": {"intrinsic": 0.23, "Bader": 1.37}, "centre's_intrinsic_spin_population": 0.9, "dipole_moment_D": 1.13, "highest_filled_level_eV": -4.95, "orbital_gap_eV": 3.96, "zero_point_energy_kJ_per_mol": 344.8, "entropy_at_298_K_J_per_mol_K": 351, "strongest_harmonic_infrared_bands_[cm⁻¹,km/mol]": [[1354, 49], [2965, 39], [3048, 80], [3117, 51], [3126, 48]], "atoms_Å": "B 0.000 0.000 0.000; C -0.831 2.090 1.381; C 0.210 1.459 0.463; H -0.990 1.475 2.268; H -1.793 2.181 0.875; H -0.532 3.088 1.708; H 1.183 1.405 0.983; H 0.409 2.103 -0.407; C 0.605 -2.275 -1.193; C 0.653 -0.751 -1.182; H -0.421 -2.632 -1.093; H 1.020 -2.687 -2.115; H 1.173 -2.690 -0.359; H 1.681 -0.389 -1.333; H 0.099 -0.354 -2.051"}}, {"species": "H", "name": "hydrogen atom", "formula": "H", "smiles": "[H]", "spin": "doublet", "⟨S²⟩_in_ωB97M-V": 0.75}], "run_times": ["search over shapes, conformers and spins, with the learned potential OrbMol-v2, 2 runs (15 to 16 atoms): 36 to 47 s each on 4 vCPUs (AMD EPYC).", "PBE0-D3(BJ) relaxations and vibrations, in the DFT code, 3 runs (1 to 16 atoms): 4 to 68 s each on 4 vCPUs (AMD EPYC, Intel Xeon).", "single points in four functionals, with PBE0's charges and bond orders, in the DFT code, 3 runs (1 to 16 atoms): 7 to 77 s each on 4 vCPUs (AMD EPYC, Intel Xeon).", "CCSD(T) in a triple-zeta basis, and MP2 in a quadruple-zeta one, in the DFT code, 2 runs (15 to 16 atoms): 29 to 106 s each on 16 vCPUs (AMD EPYC).", "CCSD(T) in a triple-zeta basis, and MP2 in a quadruple-zeta one, in the DFT code (1 atoms): 2 s on 4 vCPUs (AMD EPYC).", "PBE0-D3(BJ) single points of the two unrelaxed fragments, in the DFT code (15 atoms): 9 s on 4 vCPUs (AMD EPYC)."]}